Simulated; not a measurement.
{"formula": "Mg3TeSe2", "space_group": "Cc", "property": "point defect", "of": {"defect": "Te vacancy"}, "method": {"name": "DD-RSH-CAM supercell at one k-point, with the atoms held where r²SCAN+rVV10 left them after a search in PBEsol, and corrected for its size", "program": "VASP 6.6.1, with our DFT code for the band gap and the permittivities, and pydefect 0.10.1 for the correction", "known_error": "Seven anion vacancies' levels were 0.2 eV from measured ones on average."}, "notes": ["Charges from +2 to −2 were calculated, in a supercell of 48 atoms whose images lie 11.4 Å apart. There, at one mean-value k-point, away from Γ, VASP relaxed 13 defect structures with PBEsol, and then, with r²SCAN+rVV10, the best at each charge that the defect held. A relaxation stops, often at its first step in the second functional, once it is predicted to gain under 4 meV more in the first or 8 meV in the second, and that gain is counted. One that runs out of steps may have up to 50 meV left. The size correction (after Kumagai and Oba) uses a static permittivity of 6.9 to 7.0 by axis.", "The remaining notes are on the crystal's structure and ground state.", "The gap in r²SCAN+rVV10 is typically 20 to 30% too narrow, by our tests.", "With spin–orbit coupling a gap in r²SCAN+rVV10 is usually too narrow, so it needn't be nearer the real one than the gap without."], "values": {"host_band_gap_eV": 4.04, "stable_charges": [2, 0, -1], "transition_levels": [{"charges": "+2/0", "above_valence_band_eV": 2.39, "below_conduction_band_eV": 1.65}, {"charges": "0/-1", "above_valence_band_eV": 3.63, "below_conduction_band_eV": 0.41}]}, "structure": {"cell": {"a": 7.461, "b": 12.939, "c": 7.452, "beta": 109.3}, "sites": [["Mg", "4a", 0, 0.0824, 0], ["Mg", "4a", 0.0262, 0.239, 0.5018], ["Mg", "4a", 0.031, 0.4057, 0.0222], ["Te", "4a", 0.3934, 0.086, 0.1308], ["Se", "4a", 0.3928, 0.2544, 0.6339], ["Se", "4a", 0.3947, 0.4175, 0.1332]], "relaxed_in": "r²SCAN+rVV10", "starting_structure": "a calculated one from the Alexandria database"}, "ground_state": {"method": "r²SCAN+rVV10", "program": "our DFT code", "energy_above_hull_meV_per_atom": 27, "magnetic_order": "none"}, "notes_on_the_results": {"notes": ["VASP then ran DD-RSH-CAM on five of the defect's structures and on the perfect cell, with the atoms held. Those are the states that were stable in r²SCAN or might become so, and the hybrid hasn't tested any other charge. The valence-band top is the perfect cell's highest level, moved by r²SCAN's step from its k-point to the true top, and the gap of 4.0 eV is DD-RSH-CAM's by our DFT code. These values leave out spin–orbit coupling, which narrows the ground state's gap by 0.13 eV. DD-RSH-CAM's share of exact exchange falls from 100% at short range to 22% at long range, which is the inverse of the crystal's electronic permittivity, and is half way between at 0.4 Å.", "As the Fermi level rises through the gap, the defect's charge goes from +2 to 0, then −1. (+2/0) lies 2.39 eV above the valence-band top and 1.65 eV below the conduction-band bottom. It takes more than one electron at once (negative U), and there the charge +1 lies 0.11 eV higher. (0/−1) lies 3.63 eV above the valence-band top and 0.41 eV below the conduction-band bottom.", "Counting from the valence-band top, the study from r²SCAN+rVV10's energies, in HSE06's gap of 3.2 eV, has (+2/0) at 1.73 eV; (0/−1) at 3.10 eV. That puts (+2/0) 1.52 eV and (0/−1) 0.14 eV below HSE06's conduction-band bottom.", "At a charge of +2, its 4 nearest Mg (at first 2.77 Å away) move about 0.6 Å outwards. At a charge of 0, its 4 nearest Mg (at first 2.77 Å away) move about 0.4 Å inwards. At a charge of −1, with one unpaired electron and 54% of the atoms' spin on four Mg, its 4 nearest Mg (at first 2.77 Å away) move by 0.4 to 0.7 Å inwards."]}, "run_times": {"this_property": ["Our DFT code, r²SCAN DFPT permittivity and Born charges with their ground state (12 atoms, 60 k-points, further k-points of its own for the field's response): 62 s on 16 vCPUs (AMD EPYC).", "Our DFT code, RPA@r²SCAN dielectric matrix at one q-point with its ground state (12 atoms, 3 k-points, 1,416 empty bands, 150 eV screening cutoff): 58 s on 16 vCPUs (AMD EPYC).", "Our DFT code, DD-RSH-CAM single point (12 atoms, 3×3×3 k-mesh): 70 s on 16 vCPUs (AMD EPYC).", "Our DFT code, DD-RSH-CAM's screened stand-in single point with band energies (12 atoms, 3×3×3 k-mesh, bands at 2 k-points): 2.0 min on 16 vCPUs (AMD EPYC).", "Our DFT code, r²SCAN single point, 2 runs (12 atoms): 14 s (3×3×3 k-mesh) and 37 s (5×5×5 k-mesh) on 4 vCPUs (AMD EPYC).", "Our DFT code, r²SCAN single point with band energies (12 atoms, 3×3×3 k-mesh, bands at 77 k-points): 17 s on 16 vCPUs (AMD EPYC).", "Our DFT code, r²SCAN single point with band energies, 2 runs (12 atoms): 19 s (3×3×3 k-mesh, bands at 10 k-points) and 27 s (4×4×4 k-mesh, bands at 4 k-points) on 4 vCPUs (AMD EPYC).", "Our DFT code, HSE06 single point with band energies (12 atoms, 3×3×3 k-mesh, bands at 2 k-points): 2.1 min on 16 vCPUs (AMD EPYC).", "Our DFT code, r²SCAN DFPT Γ-point phonons, permittivity and Born charges with their ground state (12 atoms, 3×3×3 k-mesh, further k-points of its own for the field's response): 74 s on 16 vCPUs (AMD EPYC).", "pydefect, finite-size charge corrections, 18 runs: 2 to 3 s each on 4 vCPUs, summing to 39 s.", "Its runs, timed or not, include those on the perfect crystal, and the semilocal search for the defect's structures."]}}